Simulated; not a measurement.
{"formula": "YbVO4", "space_group": "I4_1/amd", "property": "relaxed structure and ground state", "method": {"name": "PBE0", "program": "dft", "in_general": "The crystal is relaxed with density functional theory in a plane-wave PAW code, using PBE0, a hybrid functional with a quarter of exact exchange, with spin. DFT starts from a learned potential's guess (PET-MAD or PET-OMat) where that lies near the starting structure, and from the starting structure too where the guess goes far. A few collinear magnetic orders are tried wherever a moment survives, and the relaxation keeps the starting symmetry unless such an order lowers it. All this is at 0 K, for perfectly ordered crystals, without zero-point energy, spin–orbit coupling, a Hubbard U or long-range dispersion forces. Here r²SCAN relaxes each crystal first and searches its magnetic orders. PBE0 then relaxes it again on a coarser k-mesh, and its energy is corrected to the usual mesh by the change that r²SCAN shows between the two. In HSE06, where we tested it, that leaves an error of about 2 meV per atom in an insulator, and up to 20 in a metal. Where both functionals give a crystal no moments and a gap of over 0.15 eV, and r²SCAN shows that the coarser mesh displaces its structure, that is corrected in the same way."}, "notes": ["Yb's 4f electrons are in the valence. Functionals often place such levels poorly, and we haven't tested PBE0 on them."], "structure": {"origin_choice": 2, "cell": {"a": 7.052, "c": 6.224}, "sites": [["Yb", "4a", 0, 0.75, 0.125], ["V", "4b", 0, 0.25, 0.375], ["O", "16h", 0, 0.065, 0.2013]], "relaxed_in": "PBE0", "starting_structure": "a calculated one from the Materials Project", "before_relaxation": {"space_group": "I4_1/amd", "origin_choice": 2, "cell": {"a": 7.285, "c": 6.414}, "sites": [["Yb", "4a", 0, 0.75, 0.125], ["V", "4b", 0, 0.25, 0.375], ["O", "16h", 0, 0.0632, 0.2066]]}}, "values": {"volume_Å3_per_atom": 12.9, "density_g_per_cm3": 6.18, "band_gap_eV": 5.33, "magnetic_order": "ferromagnetic", "net_spin_moment_μB_per_formula_unit": 1.0, "largest_atomic_spin_moment_μB": 0.99}, "notes_on_the_results": {"notes": ["Relaxed YbVO₄: space group I4_1/amd, 12 atoms in the primitive cell, 12.90 Å³ per atom, 6.18 g/cm³", "Neighbours: Yb has 8 O (4 at 2.27 and 4 at 2.41 Å) [distorted YbO₈ triangular dodecahedron]. V has 4 O at 1.69 Å [VO₄ tetrahedron, angles 101 to 114°]. O has 1 V at 1.69 Å and 2 Yb at 2.27 and 2.41 Å. The shortest Yb–V distance is 3.11 Å, Yb–Yb 3.85 Å and V–V 3.85 Å.", "Formation energy: −3.006 eV per atom, from fcc Yb (space group Fm-3m), bcc V (space group Im-3m) and O₂ molecules.", "Magnetism: undecided, since an order that lay near or below parallel spins in rougher runs has no final run on this structure. The results here are for the lowest that has one, which is ferromagnetic, with a net moment of 1.00 μB per formula unit (μ₀M = 0.151 T). That doubt is from r²SCAN's search. The moments within atomic spheres, whose radii are about 0.4 of each atom's shortest bond and so grow with it, are Yb 0.99 μB. r²SCAN searched the magnetic orders from 13 collinear starts, and its best with opposed spins was then relaxed in PBE0 too. In PBE0 that lies 150 meV per Yb above parallel spins. The hybrid's coarser k-mesh shifts r²SCAN's own difference between the two by 41 meV per Yb, and may shift the hybrid's by much of that. So that difference isn't given as the energy between orders.", "This order strains the crystal by up to 0.2% and shifts atoms by up to 0.01 Å, which is averaged out in the structure above. Before that averaging, Yb has 8 O at 2.26 to 2.44 Å.", "r²SCAN had relaxed the crystal to 12.89 Å³ per atom.", "Band gap (PBE0): 5.33 eV. Whether it is direct is left open, since the calculated cell, of 24 atoms, is nearly 2 copies of a smaller one, whose bands it folds together. On this structure r²SCAN's gap is 0.79 eV."]}, "run_times": {"this_calculation": ["r²SCAN single point, 22 runs: from 15 s (12 atoms, 5×5×5 k-mesh, light settings) to 15 min (24 atoms, 128 k-points, spin-polarised) on 4 vCPUs, summing to 63 min.", "r²SCAN single point, 12 runs (spin-polarised): from 32 s (24 atoms, 64 k-points, light settings) to 6.6 min (24 atoms, 128 k-points) on 16 vCPUs, summing to 32 min.", "r²SCAN relaxation, 7 runs (spin-polarised): from 38 s (12 atoms, 256 k-points, 5 steps) to 7.7 min (24 atoms, 63 k-points, 2 steps) on 16 vCPUs, summing to 28 min.", "r²SCAN relaxation, 3 runs (spin-polarised): from 5.1 min (12 atoms, 576 k-points, 3 steps) to 14 min (24 atoms, 63 k-points, 6 steps) on 4 vCPUs, summing to 28 min.", "PBE0 single point, 5 runs (24 atoms, spin-polarised): from 14 min (32 k-points) to 31 min (30 k-points) on 16 vCPUs, summing to 1.8 h.", "PBEsol+U single point, 2 runs (24 atoms, 9 k-points, spin-polarised): 24 to 69 s each on 4 vCPUs (AMD EPYC).", "PBE0 relaxation, 2 runs (24 atoms, 32 k-points, spin-polarised): 26 min (5 steps) and 59 min (7 steps) on 16 vCPUs (AMD EPYC).", "r²SCAN single point with band energies, 3 runs (24 atoms, 128 k-points, spin-polarised): from 1.9 min (bands at 22 k-points) to 6.7 min (bands at 133 k-points) on 16 vCPUs, summing to 14 min.", "PBE0 single point with band energies (24 atoms, 30 k-points, bands at 4 k-points, spin-polarised): 25 min on 16 vCPUs (Intel Xeon).", "Together these used 83 vCPU-hours."]}}